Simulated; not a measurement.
{"formula": "Pb4ZrTi3O12", "space_group": "I4mm", "property": "surface energy and band edges", "of": {"face": "(3 1 0)", "terminations": ["O (out of 4 O), with Pb at 0.64 Å, half a plane of O at 1.19 Å, PbTi2O2 (out of Pb2Ti2O2) at 1.80 Å, 3 O (out of 4 O) at 2.43 Å and Pb at 2.95 Å beneath it as cut", "O (out of 4 O), with Pb (out of Pb2Ti2O2) at 0.65 Å, half a plane of O at 1.27 Å, ZrTiO2 at 1.85 Å, Pb at 1.94 Å, 3 O (out of 4 O) at 2.49 Å and Pb2Ti2O2 at 3.10 Å beneath it as cut"]}, "method": {"name": "r²SCAN on a slab", "program": "dft"}, "notes": ["The cut isn't flat, but goes round some atoms.", "The cut breaks 8.3 Pb–O (2.46 to 2.73 Å), 3.7 Ti–O (2.02 Å) and 3.7 Zr–O (2.08 Å) bonds per nm², besides 10.2 Pb–O (2.86 to 2.94 Å) contacts, for the two new faces together.", "The slab's two sides differ, so its energy and stress are their means, and any pair of numbers is in the order of the terminations.", "The slab is bare and stoichiometric. A learned potential (PET-OMat) chose its cut and starting positions, from which r²SCAN relaxed it, with its middle held.", "The values leave out spin–orbit coupling.", "The remaining notes are on the crystal's structure and ground state.", "The gap in r²SCAN is typically 20 to 30% too narrow, by our tests."], "caution": "Some of these results are doubtful; see the notes after them.", "structure": {"cell": {"a": 7.869, "c": 8.669}, "sites": [["Pb", "8c", 0.241, 0.241, 0], ["Zr", "2a", 0, 0, 0.2853], ["Ti", "2a", 0, 0, 0.7703], ["Ti", "4b", 0, 0.5, 0.2744], ["O", "2a", 0, 0, 0.0594], ["O", "2a", 0, 0, 0.5675], ["O", "4b", 0, 0.5, 0.0734], ["O", "8d", 0.2482, 0, 0.8185], ["O", "8d", 0.2601, 0, 0.3261]], "relaxed_in": "r²SCAN", "starting_structure": "an ordered model of a disordered alloy, made by putting other elements into a structure from the Materials Project or the Crystallography Open Database and relaxing it with the learned potential PET-OMat", "slab": {"atoms": 160, "thickness_A": 19.9, "surface_cell": {"a": 8.67, "b": 13.17, "gamma": 109.2}}}, "values": {"mean_surface_energy_J_per_m2": null, "ionisation_energy_eV": null, "electron_affinity_eV": null}, "ground_state": {"method": "r²SCAN", "program": "dft", "energy_above_hull_meV_per_atom": 17, "magnetic_order": "none"}, "notes_on_the_results": {"notes": ["More than 3.5 Å below the face, neighbouring atoms move 0.5 Å against each other as the slab relaxes, so it may no longer be a piece of this crystal. So its figures are unreliable, and none is given as a value."], "on_the_method": {"known_error": "None applies, since it gives no value."}}, "run_times": {"this_property": ["The learned potential PET-OMat, first guess at the structure, which DFT may not use (20 atoms): 8 s on 4 vCPUs (AMD EPYC).", "The learned potential PET-OMat, screening and relaxations of candidate slabs, 5 runs (at most 128 atoms): from 2.2 min (1 face) to 9.2 min (12 faces) on 16 vCPUs (AMD EPYC), summing to 21 min.", "r²SCAN single point, 18 runs (cell with vacuum): from 18 s (60 atoms, 4 k-points) to 3.1 min (160 atoms, 6 k-points) on 16 vCPUs, summing to 21 min.", "r²SCAN single point, 8 runs: from 17 s (20 atoms, 45 k-points) to 58 s (60 atoms, 9 k-points, cell with vacuum) on 4 vCPUs, summing to 4.4 min.", "r²SCAN relaxation in a fixed cell, 10 runs (cell with vacuum): from 47 s (40 atoms, 9 k-points, 10 steps) to 6.0 min (160 atoms, 4 k-points, 17 steps) on 16 vCPUs (AMD EPYC), summing to 22 min.", "r²SCAN single point with band energies, 5 runs (cell with vacuum): from 55 s (60 atoms, 9 k-points, bands at 20 k-points) to 7.4 min (160 atoms, 6 k-points, bands at 17 k-points) on 16 vCPUs (AMD EPYC), summing to 19 min.", "r²SCAN single point with band energies, 2 runs (20 atoms, bands at 1 k-point): 13 s (3×3×3 k-mesh) and 16 s (32 k-points) on 4 vCPUs (AMD EPYC).", "HSE06 single point (20 atoms, 32 k-points): 22 s on 16 vCPUs (AMD EPYC).", "HSE06 single point, 4 runs (cell with vacuum): from 10 min (40 atoms, 4 k-points) to 84 min (100 atoms, 2 k-points) on 16 vCPUs (AMD EPYC), summing to 2.2 h.", "Together these used 58 vCPU-hours.", "These runs were for 8 cuts of its faces together."]}}